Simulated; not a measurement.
{"formula": "CaLaNi17", "space_group": "R3m", "property": "magnetic ground state among collinear orders", "method": {"name": "r²SCAN", "program": "dft", "known_error": "On metals of V to Ni other than oxides and halides in our tests, it told rightly whether a magnet has a net moment or is an antiferromagnet in 82 of 96, made strong magnets' net moments 14% too large on average, and gave moments to 13 of 22 that have no magnetic order. Its competing phases and elements may have used any of our builds. Put on one zero, their energies agreed within 0.13 meV per atom in nine of ten, but about one magnetic run in fifty ended in another state."}, "notes": ["The moments are spins alone, and a site's is that within a sphere whose radius is about 0.4 of its atom's shortest bond.", "A label such as Ni1 counts that element's sites, in the structure's order.", "Moments that are too large can reverse the polarisation's sign, as they do in iron.", "In our tests r²SCAN made most magnetic metals' net moments too large, a few by over half. A weak moment can be several times too large, and even a large one may not be real."], "caution": "Some of these results are doubtful; see the notes after them.", "values": {"magnetic_order": "ferromagnetic", "kind_of_order_is_decided_in_this_method": true, "net_moment_μB_per_formula_unit": 9.55, "magnetisation_T": 0.47, "site_moments_μB": {"Ca": -0.06, "La": -0.12, "Ni1": 0.67, "Ni2": 0.74, "Ni3": 0.62, "Ni4": 0.65, "Ni5": 0.61, "Ni6": 0.69}, "spin_polarisation_at_fermi_level_percent": -68, "list_of_orders": [{"order": "parallel spins", "energy_meV_per_magnetic_atom": 0}, {"order": "spins opposed in all of the Ni1–Ni2 pairs at 2.34 Å, half of the Ni4–Ni6 pairs at 2.35 Å, none of the Ni3–Ni4 pairs at 2.37 Å and none of the Ni3–Ni6 pairs at 2.45 Å (0.3 to 0.7 μB on Ni)", "energy_meV_per_magnetic_atom": 47}, {"order": "spins opposed in all of the Ni1–Ni2 pairs at 2.34 Å, half of the Ni4–Ni6 pairs at 2.35 Å, none of the Ni3–Ni4 pairs at 2.37 Å and all of the Ni3–Ni6 pairs at 2.45 Å (0.3 to 0.6 μB on Ni)", "energy_meV_per_magnetic_atom": 48}]}, "structure": {"cell": {"a": 8.3, "c": 12.003}, "sites": [["Ca", "3a", 0, 0, -0.0003], ["La", "3a", 0, 0, 0.3152], ["Ni", "3a", 0, 0, 0.562], ["Ni", "3a", 0, 0, 0.7568], ["Ni", "9b", 0.1643, 0.8357, 0.8364], ["Ni", "9b", 0.1677, 0.8323, 0.4933], ["Ni", "9b", 0.1687, 0.8313, 0.1474], ["Ni", "18c", 0.0007, 0.2878, 0.6594]], "relaxed_in": "r²SCAN", "starting_structure": "a calculated one from the Alexandria database"}, "ground_state": {"method": "r²SCAN", "program": "dft", "energy_above_hull_meV_per_atom": 20}, "notes_on_the_results": {"notes": ["By their coarse meshes of k-points, the list's energies can be several meV off.", "The polarisation is averaged over about 0.1 eV, and is negative since it favours the minority spin.", "This is the lowest state found from 48 collinear starts. The list's distances and energies, per Ni, are from rougher runs with fewer k-points, on the structure relaxed from parallel spins. With the two compared states relaxed and with the full k-points, the best other state lies 46 meV per Ni higher. The list leaves out further states, from +57 up."]}}